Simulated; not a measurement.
{"formula": "K2FeGe3Se8", "space_group": "P2_1", "property": "relaxed structure and ground state", "method": {"name": "vdW-DF3-opt2", "program": "VASP 6.6.1", "in_general": "The crystal is relaxed with density functional theory in VASP, a plane-wave PAW code, using vdW-DF3-opt2, a nonlocal van der Waals functional, with spin. DFT starts from a learned potential's guess (PET-MAD or PET-OMat) where that lies near the starting structure, and from the starting structure too where the guess goes far. A few collinear magnetic orders are tried wherever a moment survives, and the relaxation keeps the starting symmetry unless such an order lowers it. All this is at 0 K, for perfectly ordered crystals, without zero-point energy, spin–orbit coupling or a Hubbard U. VASP gives the energies, forces and stresses, and our own optimiser moves the atoms and the cell, with the stress corrected for the finite cutoff.", "caveats": ["This functional's exchange is a GGA's, which makes a magnetic insulator's gap far too narrow, or closes it. In our test rev-vdW-DF2 gave NiCl₂ 1.0 eV, where HSE06 gave 4.2.", "The ground state's runs didn't search the filling of the open d or f shell, so a state of lower energy, perhaps with a gap, may have been missed."]}, "notes": ["This functional's exchange is a GGA's, which makes a magnetic insulator's gap far too narrow, or closes it. In our test rev-vdW-DF2 gave NiCl₂ 1.0 eV, where HSE06 gave 4.2."], "caution": "Some of these results are doubtful; see the notes after them.", "values": {"volume_Å3_per_atom": 27.85, "density_g_per_cm3": 4.19, "formation_energy_eV_per_atom": -0.497, "band_gap_eV": 0.0, "magnetic_order": "antiferromagnetic", "net_spin_moment_μB_per_formula_unit": 0.0, "largest_atomic_spin_moment_μB": 3.06}, "structure": {"cell": {"a": 7.396, "b": 12.089, "c": 17.559, "beta": 96.53}, "sites": [["K", "2a", 0.2218, 0, 0.0795], ["K", "2a", 0.2406, 0.6353, 0.5776], ["K", "2a", 0.2528, 0.6814, 0.2059], ["K", "2a", 0.2535, 0.9587, 0.6984], ["Fe", "2a", 0.0087, 0.32, 0.0891], ["Fe", "2a", 0.4532, 0.8256, 0.3914], ["Ge", "2a", 0.0357, 0.3039, 0.5971], ["Ge", "2a", 0.2477, 0.2696, 0.9259], ["Ge", "2a", 0.2681, 0.2459, 0.2646], ["Ge", "2a", 0.2684, 0.3681, 0.4276], ["Ge", "2a", 0.3079, 0.3945, 0.769], ["Ge", "2a", 0.4796, 0.8369, 0.8938], ["Se", "2a", 0.0197, 0.9043, 0.5262], ["Se", "2a", 0.0197, 0.1753, 0.1845], ["Se", "2a", 0.0416, 0.7298, 0.0353], ["Se", "2a", 0.0452, 0.4589, 0.6872], ["Se", "2a", 0.2219, 0.6886, 0.3941], ["Se", "2a", 0.2184, 0.9534, 0.8925], ["Se", "2a", 0.2314, 0.44, 0.2971], ["Se", "2a", 0.251, 0.4473, 0.0954], ["Se", "2a", 0.2677, 0.1991, 0.797], ["Se", "2a", 0.2915, 0.4633, 0.8981], ["Se", "2a", 0.2937, 0.1746, 0.3949], ["Se", "2a", 0.3076, 0.1965, 0.6004], ["Se", "2a", 0.4037, 0.9307, 0.272], ["Se", "2a", 0.4345, 0.7201, 0.7773], ["Se", "2a", 0.4782, 0.949, 0.5013], ["Se", "2a", 0.504, 0.1951, 0.0061]], "relaxed_in": "vdW-DF3-opt2", "starting_structure": "a calculated one from the Materials Project", "before_relaxation": {"space_group": "P2_1", "cell": {"a": 7.582, "b": 12.625, "c": 17.846, "beta": 95.96}, "sites": [["K", "2a", 0.2229, 0, 0.0796], ["K", "2a", 0.2371, 0.6272, 0.5769], ["K", "2a", 0.2416, 0.6771, 0.2055], ["K", "2a", 0.258, 0.961, 0.6949], ["Fe", "2a", 0.0072, 0.3177, 0.0915], ["Fe", "2a", 0.4475, 0.8212, 0.3933], ["Ge", "2a", 0.0466, 0.2978, 0.5969], ["Ge", "2a", 0.2521, 0.2724, 0.9267], ["Ge", "2a", 0.2663, 0.2475, 0.2649], ["Ge", "2a", 0.2718, 0.3609, 0.4273], ["Ge", "2a", 0.3112, 0.3852, 0.7688], ["Ge", "2a", 0.4876, 0.8374, 0.8935], ["Se", "2a", 0.0084, 0.8927, 0.5247], ["Se", "2a", 0.0278, 0.1772, 0.1863], ["Se", "2a", 0.0289, 0.7333, 0.034], ["Se", "2a", 0.0569, 0.4449, 0.6875], ["Se", "2a", 0.2132, 0.6924, 0.3937], ["Se", "2a", 0.2235, 0.943, 0.8922], ["Se", "2a", 0.2246, 0.4322, 0.2998], ["Se", "2a", 0.2452, 0.4403, 0.0973], ["Se", "2a", 0.2774, 0.1991, 0.8014], ["Se", "2a", 0.2897, 0.4571, 0.894], ["Se", "2a", 0.2993, 0.1762, 0.3925], ["Se", "2a", 0.3161, 0.1976, 0.6], ["Se", "2a", 0.4106, 0.922, 0.2736], ["Se", "2a", 0.4441, 0.7281, 0.7779], ["Se", "2a", 0.4829, 0.9402, 0.5033], ["Se", "2a", 0.4987, 0.2022, 0.0069]]}}, "notes_on_the_results": {"notes": ["Relaxed K₂FeGe₃Se₈: space group P2_1, 56 atoms in the primitive cell, 27.85 Å³ per atom, 4.19 g/cm³", "Neighbours: K1 has 8 Se at 3.28 to 3.89 Å [1 more Se at 4.29 Å]. K2 has 8 Se at 3.27 to 4.06 Å and 1 Ge at 4.04 Å [1 more Se at 4.29 Å]. K3 has 7 Se at 3.27 to 3.85 Å and 1 Fe at 3.84 Å [2 more Se at 4.32 to 4.43 Å]. K4 has 8 Se at 3.37 to 4.01 Å and 1 Ge at 3.93 Å [2 more Se at 4.58 to 4.63 Å]. Fe1 and Fe2 have 4 Se at 2.35 to 2.44 Å [FeSe₄ tetrahedron, angles 94 to 118°]. Ge1, Ge2, Ge3, Ge4, Ge5 and Ge6 have 4 Se at 2.34 to 2.48 Å [GeSe₄ tetrahedron, angles 97 to 117°]. Se1, Se7 and Se9 have 2 Ge at 2.41 to 2.47 Å (83 to 98° apart) and 3 K at 3.34 to 3.85 Å. Se2, Se8 and Se12 have 1 Ge at 2.34 to 2.39 Å, 1 Fe at 2.35 to 2.42 Å (Ge–Se–Fe 97 to 105°) and 1 K at 3.28 to 3.43 Å. Se3 has 1 Ge at 2.37 Å, 1 Fe at 2.43 Å (Ge–Se–Fe 97°) and 3 K (1 at 3.27, 1 at 3.58 and 1 at 3.83 Å). Se4 and Se16 have 2 Ge at 2.40 to 2.45 Å (96 to 97° apart) and 1 K at 3.31 to 3.49 Å. Se5, Se6 and Se13 have 1 Ge at 2.37 to 2.39 Å, 1 Fe at 2.38 to 2.44 Å (Ge–Se–Fe 96 to 100°) and 2 K at 3.27 to 3.59 Å. Se10 and Se14 have 2 Ge at 2.42 to 2.48 Å (83 to 98° apart) and 2 K at 3.41 to 3.89 Å. Se11 has 2 Ge at 2.42 and 2.43 Å (83° apart) and 2 K at 3.46 and 4.06 Å. Se15 has 1 Ge at 2.34 Å, 1 Fe at 2.43 Å (Ge–Se–Fe 99°) and 2 K at 3.46 and 4.01 Å. The shortest Ge–Ge distance is 3.22 Å and Fe–Ge 3.55 Å.", "DFT ends in this structure both from the starting structure and from a learned potential's guess.", "Formation energy: −0.497 eV per atom, from bcc K (space group Im-3m), ferromagnetic bcc Fe (space group Im-3m), Ge (space group Fd-3m) and trigonal Se (space group P3_121).", "Magnetism: undecided, since a doubled cell would be over our limit of 80 atoms, and so spins that are one cell apart couldn't be opposed, as in Fe–Fe pairs at 7.40 Å. The results here are for the lowest order that was found without doubling the cell, which is antiferromagnetic, with no net moment. There too, the lowest states are too close to rank with confidence. Spins are opposed in all of the Fe1–Fe1 pairs at 6.80 Å and in all of the Fe2–Fe2 pairs at 7.14 Å. The spins form alternating (110) layers, 2.9 to 3.4 Å apart. The moments within atomic spheres, whose radii are about 0.4 of each atom's shortest bond and so grow with it, are Fe1 ±3.05, Fe2 ±3.06, Se2 ±0.06, Se3 ±0.06, Se5 ±0.06, Se6 ±0.06, Se8 ±0.07, Se12 ±0.07, Se13 ±0.06, Se15 ±0.06 μB. With these spins parallel, the net moment is 4.00 μB per formula unit, which counts the spin outside the spheres too.", "This is the lowest state found from six collinear starts. On the structure relaxed from parallel spins, rougher runs with fewer k-points give the states these energies in meV per Fe, by the share of pairs that are opposed: this order (all of Fe1–Fe1 at 6.81 Å, all of Fe2–Fe2 at 7.14 Å and none of Fe1–Fe2 at 8.42 Å), −531; none of Fe1–Fe1 at 6.81 Å, none of Fe2–Fe2 at 7.14 Å and all of Fe1–Fe2 at 8.42 Å, −531; all of Fe1–Fe1 at 6.81 Å, all of Fe2–Fe2 at 7.14 Å and all of Fe1–Fe2 at 8.42 Å, −529; parallel, 0. With each relaxed and with the full k-points, this state lies 7.2 meV per Fe below parallel spins. The list leaves out further states, from −528 up.", "Started afresh as the opposed orders were, parallel spins lie at −524 meV per Fe too, with another filling of the orbitals. So the differences from parallel spins in the list aren't couplings of the spins and aren't counted as such, and the order is in doubt.", "Band gap (vdW-DF3-opt2): none, or under 0.05 eV, as the valence and conduction bands touch or nearly do. The density of states at the Fermi level, averaged over about 0.1 eV, is 0.16 per eV per atom."], "on_the_method": {"caveats": ["Started afresh as the opposed orders were, parallel spins lie at −524 meV per Fe too, with another filling of the orbitals. So the differences from parallel spins in the list aren't couplings of the spins and aren't counted as such, and the order is in doubt."]}}, "run_times": {"this_calculation": ["The learned potential PET-OMat, first guess at the structure, which DFT may not use (56 atoms): 21 s on 4 vCPUs (AMD EPYC).", "VASP, vdW-DF3-opt2 single point, 16 runs (56 atoms): from 14 min (4 k-points, spin-polarised, light settings) to 2.2 h (36 k-points, spin-polarised) on 32 vCPUs, summing to 19 h.", "The learned potential PET-OMat, finite-difference Hessian to precondition DFT's relaxation, 5 runs (56 atoms): 22 to 30 s each on 4 vCPUs, summing to 2.1 min.", "VASP, vdW-DF3-opt2 relaxation, 7 runs (56 atoms, spin-polarised): from 1.9 h (16 k-points, 3 steps) to 5.4 h (16 k-points, 8 steps) on 32 vCPUs, summing to 21 h.", "VASP, vdW-DF3-opt2 single point with band energies (56 atoms, 36 k-points, bands at 99 k-points, spin-polarised): 8.6 h on 32 vCPUs (AMD EPYC).", "Together these used 1559 vCPU-hours."]}}